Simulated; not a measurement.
{"material": "amorphous SiO₂/largely crystalline HfO₂ with an oxide layer of 50% Be and 50% Ti", "family": "dipole layers between amorphous silica and largely crystalline hafnia", "design": {"dopant": "Ti", "codopant": "Be", "share": 50}, "added_cations_1e14_per_cm2": {"Be": 3.63, "Ti": 3.63}, "method": "Learned potentials made this structure. NEP89 quenched the two films, and PET-MAD relaxed them, and then, with every mass set to 25 u, melted the middle of the stack at 5000 K, held it at 3200 K for 4.5 ps, cooled it to 1400 K in 9 ps and then to 100 K, and relaxed it. r²SCAN at 500 eV (PAW, Γ point, dipole correction) then relaxed it for up to 12 steps, towards 0.12 eV/Å. Atoms tagged 0 stayed where the potentials put them, and those tagged 2 moved as one body. The undoped stacks' and crystalline oxides' values were calculated beforehand in the DFT code, with the same PAW files. A threshold shift is the vacuum step of a blank, which is the same stack with a layer of HfO₂, less this stack's.", "check_against_measurements": "This method missed its check: for six elements, differences between mean shifts were 0.32 V off, where 0.25 was allowed and predicting no change gives 0.44. That supports a large change's direction, and not its size. The other quantities are unchecked. No measured shift was compared for Be. Measured with Ti alone, in other stacks: about +0.25 V for 1 nm of its oxide (Maeng et al., Applied Physics Letters 96, 082905, 2010).", "limits": "There is no silicon channel, gate metal or fixed charge, and the layer was put at the interface by hand. The potentials have no explicit long-range electrostatics. PET-MAD's energies favour large dipoles more than r²SCAN's do, so it probably exaggerates differences between layers. The slab's free faces can set its gap. The melt's height is fixed by an assumed volume for each oxide, which the added thickness mostly repeats.", "note": "This is one small glass. Its step scatters from glass to glass by 0.6 to 1.2 V, depending on the layer, so only the mean of many is a prediction. A state's shares are as the DFT code divides it among the atoms, and another division would give other shares.", "zero_of_the_shifts": "The blank only adds HfO₂ to HfO₂, which should shift nothing, yet its vacuum step lies 0.26 ± 0.05 V from that of the stack with no layer, for an unknown cause. So the zero of these shifts is unsure by about that much, and those from the blank were mostly more negative than the measured ones.", "threshold_shift_of_all_cells_V": {"mean": 0.081, "standard_error": 0.068, "cells": 128, "mean_from_the_stack_with_no_layer": 0.345}, "r2SCAN": {"vacuum_step_hafnia_less_silica_eV": -1.916, "slab_gap_eV": 2.536, "highest_filled_state_shares": {"O": 0.94, "Si": 0.03, "Hf": 0.0, "Be": 0.02, "Ti": 0.01}, "lowest_empty_state_shares": {"O": 0.22, "Si": 0.0, "Hf": 0.07, "Be": 0.0, "Ti": 0.71}, "threshold_shift_V": 1.149, "largest_force_left_eV_per_angstrom": 0.055, "dopants": {"Be": {"effective_coordination_number": 3.2, "oxygen_bond_angstrom": 1.611, "share_of_its_oxygens_on_Si": 0.77, "share_of_its_oxygens_on_Hf": 0.38}, "Ti": {"effective_coordination_number": 4.22, "oxygen_bond_angstrom": 1.883, "share_of_its_oxygens_on_Si": 0.33, "share_of_its_oxygens_on_Hf": 0.73}}, "Si_O_Si_bridges": 41, "oxygens_on_one_Si": 15, "O_O_bonds": 0}, "structure_from_the_learned_potentials": {"cell_angstrom": [10.5, 10.5, 28.0], "elements": "O Si Si O O Si Si O O Si O O O O O O Si Si O O O O O Si O O O O O Si O O Si Si Si O O O O O Si O Si O O Si O Si O O O O O O Si Si Si O Si O Si O O O O O Si Si Si O O O O O Hf O O O O O Hf O Hf O Hf O O O O Hf O O O O O Hf O Hf Hf O Hf O O Hf Hf O O O O Hf O O Hf O O Hf Hf O Hf Hf O Hf Hf O O O Hf O O O O Hf O Hf O O Hf Hf O O O O O O Be O O Ti O O Be O Ti O O O O Ti Be Be O O O Ti", "tags": "10001001011011011111001100001111101001110010110010011001110010110010011122221221212122121122222112222121121211221221121211111121211221122211111111111111111111111111", "positions_angstrom": [[1.483, 2.589, 10.608], [0.858, 0.258, 6.489], [0.683, 7.931, 6.141], [0.767, 7.976, 7.772], [8.47, 5.72, 12.19], [5.648, 7.048, 6.396], [1.409, 3.101, 6.554], [4.053, 5.894, 12.846], [6.904, 7.275, 5.344], [4.801, 1.244, 10.208], [9.819, 5.27, 14.784], [8.52, 2.298, 8.017], [7.79, 1.914, 10.581], [4.86, 2.156, 11.504], [2.857, 6.079, 7.861], [1.072, 4.277, 12.472], [0.681, 3.975, 10.984], [8.805, 2.45, 11.708], [7.371, 7.878, 11.364], [2.249, 8.826, 9.758], [10.346, 3.455, 6.296], [1.143, 9.414, 5.607], [8.592, 2.191, 15.693], [10.496, 10.276, 11.501], [4.306, 6.373, 5.74], [8.108, 4.556, 6.795], [7.948, 8.412, 7.428], [8.141, 2.042, 5.544], [6.596, 9.795, 12.545], [7.292, 2.415, 9.14], [9.598, 3.632, 10.905], [1.152, 5.117, 9.875], [4.615, 6.396, 11.43], [8.178, 8.204, 5.808], [6.128, 9.056, 11.078], [1.36, 10.481, 8.012], [1.685, 6.778, 5.614], [3.41, 1.311, 9.374], [6.58, 9.267, 9.469], [9.662, 9.133, 12.303], [8.206, 0.493, 6.097], [6.148, 6.028, 7.544], [8.546, 5.774, 13.818], [6.993, 0.261, 7.192], [4.863, 3.523, 13.811], [2.357, 0.479, 13.312], [1.627, 2.932, 8.141], [8.802, 3.104, 6.62], [10.327, 9.759, 9.955], [5.395, 8.51, 7.125], [6.852, 3.969, 9.046], [9.823, 1.19, 11.962], [3.454, 6.29, 10.356], [9.749, 0.4, 6.612], [2.838, 5.842, 6.267], [2.534, 2.63, 9.405], [7.551, 6.307, 10.939], [6.031, 5.703, 11.099], [6.639, 9.308, 7.861], [1.596, 1.596, 5.921], [3.967, 4.873, 14.087], [2.412, 4.269, 5.982], [4.732, 10.165, 10.677], [5.911, 1.562, 9.07], [9.667, 7.594, 5.618], [8.064, 9.692, 5.102], [2.679, 5.372, 9.322], [0.899, 9.18, 8.862], [7.376, 5.182, 8.113], [8.063, 6.067, 9.388], [8.65, 7.067, 17.531], [3.483, 3.955, 9.426], [4.562, 6.605, 21.086], [4.232, 8.354, 22.897], [3.083, 10.105, 22.471], [7.04, 4.855, 22.851], [6.163, 3.548, 16.714], [9.485, 8.358, 22.894], [7.083, 10.108, 20.891], [4.767, 8.039, 11.322], [0.419, 1.355, 21.365], [0.429, 8.367, 19.197], [5.676, 4.854, 21.372], [4.612, 5.644, 15.358], [3.086, 3.104, 22.469], [1.788, 4.86, 22.847], [6.068, 1.149, 14.782], [7.089, 6.599, 20.889], [7.163, 5.325, 14.582], [4.57, 8.154, 17.494], [4.559, 3.105, 21.078], [4.558, 10.108, 21.086], [9.81, 6.608, 21.081], [1.787, 1.355, 22.837], [9.484, 4.86, 22.898], [6.825, 10.216, 18.676], [0.805, 5.871, 16.896], [8.339, 6.605, 22.474], [5.674, 1.357, 21.376], [9.482, 1.351, 22.893], [8.338, 3.106, 22.479], [3.782, 10.246, 13.465], [1.834, 3.109, 20.885], [2.314, 2.558, 18.354], [6.496, 3.044, 18.66], [7.089, 3.105, 20.893], [2.598, 0.892, 17.501], [9.81, 3.109, 21.089], [3.496, 6.284, 18.21], [9.866, 7.019, 16.016], [9.804, 10.105, 21.076], [7.043, 8.355, 22.843], [7.239, 6.399, 18.706], [1.834, 10.102, 20.884], [1.838, 6.604, 20.884], [9.661, 3.21, 18.796], [6.877, 2.904, 14.747], [4.228, 1.359, 22.897], [4.495, 4.788, 17.313], [3.086, 6.604, 22.472], [0.565, 4.849, 19.297], [2.035, 9.788, 16.387], [1.578, 6.696, 18.657], [8.862, 10.277, 14.53], [2.696, 2.086, 13.166], [0.381, 1.45, 19.284], [0.425, 4.859, 21.37], [2.637, 3.94, 16.854], [1.791, 8.357, 22.841], [0.031, 0.216, 16.942], [3.796, 8.968, 15.764], [8.337, 10.104, 22.473], [7.04, 1.359, 22.852], [5.35, 9.798, 14.632], [5.935, 6.568, 17.101], [4.23, 4.851, 22.892], [0.423, 8.358, 21.366], [5.672, 8.356, 21.373], [5.945, 8.325, 19.174], [8.153, 1.859, 18.528], [5.766, 4.958, 19.183], [5.745, 1.259, 19.285], [4.215, 3.133, 18.495], [8.685, 9.628, 18.546], [3.536, 9.063, 10.47], [8.181, 4.547, 18.663], [0.687, 8.382, 16.041], [9.944, 1.148, 15.338], [6.22, 7.996, 14.658], [2.674, 8.568, 18.029], [6.111, 6.492, 15.23], [0.571, 2.741, 14.709], [10.326, 10.116, 18.698], [8.032, 2.887, 13.064], [2.428, 4.476, 14.457], [8.794, 7.391, 14.218], [5.852, 9.743, 17.012], [8.246, 9.041, 13.365], [4.208, 2.472, 12.799], [1.63, 3.303, 13.508], [0.403, 3.083, 17.263], [1.434, 0.253, 14.647], [1.539, 10.37, 12.034], [1.029, 4.185, 15.808]]}, "structure_after_r2SCAN": {"cell_angstrom": [10.5, 10.5, 28.0], "elements": "O Si Si O O Si Si O O Si O O O O O O Si Si O O O O O Si O O O O O Si O O Si Si Si O O O O O Si O Si O O Si O Si O O O O O O Si Si Si O Si O Si O O O O O Si Si Si O O O O O Hf O O O O O Hf O Hf O Hf O O O O Hf O O O O O Hf O Hf Hf O Hf O O Hf Hf O O O O Hf O O Hf O O Hf Hf O Hf Hf O Hf Hf O O O Hf O O O O Hf O Hf O O Hf Hf O O O O O O Be O O Ti O O Be O Ti O O O O Ti Be Be O O O Ti", "tags": "10001001011011011111001100001111101001110010110010011001110010110010011122221221212122121122222112222121121211221221121211111121211221122211111111111111111111111111", "positions_angstrom": [[1.375, 2.635, 10.583], [0.858, 0.258, 6.489], [0.683, 7.931, 6.141], [0.767, 7.976, 7.772], [8.461, 5.747, 12.08], [5.648, 7.048, 6.396], [1.409, 3.101, 6.554], [4.009, 5.989, 12.724], [6.904, 7.275, 5.344], [4.78, 1.286, 10.151], [9.789, 5.318, 14.673], [8.52, 2.298, 8.017], [7.724, 1.831, 10.514], [4.888, 2.188, 11.446], [2.857, 6.079, 7.861], [0.87, 4.367, 12.369], [0.55, 4.026, 10.874], [8.738, 2.465, 11.589], [7.328, 7.918, 11.349], [2.224, 8.83, 9.769], [10.346, 3.455, 6.296], [1.143, 9.414, 5.607], [8.532, 2.296, 15.518], [10.442, 10.32, 11.423], [4.306, 6.373, 5.74], [8.108, 4.556, 6.795], [7.948, 8.412, 7.428], [8.141, 2.042, 5.544], [6.566, 9.893, 12.451], [7.255, 2.405, 9.085], [9.484, 3.631, 10.722], [1.073, 5.16, 9.787], [4.585, 6.461, 11.318], [8.178, 8.204, 5.808], [6.1, 9.114, 11.026], [1.36, 10.481, 8.012], [1.685, 6.778, 5.614], [3.348, 1.341, 9.406], [6.609, 9.307, 9.457], [9.628, 9.181, 12.242], [8.206, 0.493, 6.097], [6.148, 6.028, 7.544], [8.531, 5.824, 13.699], [6.993, 0.261, 7.192], [4.813, 3.621, 13.681], [2.319, 0.594, 13.132], [1.627, 2.932, 8.141], [8.802, 3.104, 6.62], [10.274, 9.774, 9.893], [5.395, 8.51, 7.125], [6.852, 3.969, 9.046], [9.772, 1.234, 11.915], [3.392, 6.373, 10.291], [9.749, 0.4, 6.612], [2.838, 5.842, 6.267], [2.482, 2.659, 9.434], [7.526, 6.359, 10.872], [5.997, 5.77, 10.986], [6.639, 9.308, 7.861], [1.596, 1.596, 5.921], [3.919, 4.965, 13.944], [2.412, 4.269, 5.982], [4.723, 10.202, 10.593], [5.84, 1.613, 8.971], [9.667, 7.594, 5.618], [8.064, 9.692, 5.102], [2.621, 5.399, 9.307], [0.899, 9.18, 8.862], [7.376, 5.182, 8.113], [8.067, 6.102, 9.345], [8.655, 7.21, 17.342], [3.419, 3.988, 9.505], [4.53, 6.788, 20.839], [4.2, 8.537, 22.65], [3.052, 10.288, 22.224], [7.009, 5.038, 22.603], [6.113, 3.689, 16.508], [9.454, 8.541, 22.647], [7.052, 10.291, 20.644], [4.746, 8.097, 11.259], [0.388, 1.538, 21.117], [0.393, 8.548, 18.967], [5.645, 5.037, 21.125], [4.564, 5.772, 15.185], [3.055, 3.287, 22.221], [1.757, 5.043, 22.6], [6.009, 1.282, 14.61], [7.058, 6.782, 20.642], [7.127, 5.422, 14.436], [4.541, 8.303, 17.292], [4.528, 3.288, 20.831], [4.526, 10.291, 20.839], [9.779, 6.791, 20.834], [1.756, 1.538, 22.59], [9.453, 5.043, 22.65], [6.8, 10.403, 18.412], [0.817, 6.018, 16.67], [8.308, 6.788, 22.227], [5.643, 1.54, 21.128], [9.451, 1.534, 22.645], [8.306, 3.289, 22.232], [3.759, 10.396, 13.299], [1.802, 3.292, 20.637], [2.271, 2.719, 18.119], [6.451, 3.207, 18.437], [7.058, 3.288, 20.646], [2.598, 1.08, 17.233], [9.778, 3.292, 20.842], [3.458, 6.469, 17.975], [9.868, 7.156, 15.84], [9.772, 10.288, 20.829], [7.012, 8.538, 22.596], [7.205, 6.568, 18.471], [1.802, 10.285, 20.636], [1.807, 6.788, 20.637], [9.605, 3.39, 18.571], [6.816, 3.026, 14.586], [4.197, 1.542, 22.649], [4.439, 4.937, 17.119], [3.055, 6.787, 22.225], [0.509, 5.042, 19.061], [2.035, 9.946, 16.186], [1.549, 6.89, 18.416], [8.773, 10.33, 14.439], [2.644, 2.204, 12.994], [0.354, 1.62, 19.044], [0.393, 5.042, 21.122], [2.595, 4.102, 16.651], [1.759, 8.54, 22.594], [0.02, 0.409, 16.727], [3.766, 9.072, 15.557], [8.306, 10.287, 22.226], [7.009, 1.542, 22.604], [5.336, 9.919, 14.454], [5.923, 6.722, 16.873], [4.199, 5.034, 22.644], [0.392, 8.542, 21.119], [5.641, 8.539, 21.125], [5.928, 8.504, 18.934], [8.108, 2.014, 18.307], [5.722, 5.13, 18.951], [5.698, 1.42, 19.042], [4.165, 3.293, 18.295], [8.651, 9.802, 18.28], [3.522, 9.103, 10.435], [8.13, 4.712, 18.427], [0.656, 8.539, 15.982], [9.88, 1.266, 15.125], [6.262, 8.119, 14.471], [2.682, 8.775, 17.862], [6.098, 6.626, 15.064], [0.528, 2.831, 14.54], [10.293, 10.292, 18.461], [7.99, 2.98, 12.924], [2.376, 4.566, 14.254], [8.792, 7.435, 14.075], [5.83, 9.896, 16.757], [8.177, 9.087, 13.274], [4.18, 2.542, 12.699], [1.556, 3.397, 13.333], [0.344, 3.262, 17.058], [1.392, 0.343, 14.454], [1.5, 10.458, 11.881], [0.966, 4.318, 15.598]]}, "run_times": ["melt and quench of 2 cells with the learned potential PET-MAD, 64 runs (164 atoms): 2,217 to 6,527 s each on 4 vCPUs (AMD EPYC, Intel Xeon).", "r²SCAN relaxation, 128 runs (164 atoms): 104 to 839 s each on 16 vCPUs (AMD EPYC, Intel Xeon).", "HSE06 single point, 4 runs (164 atoms): 380 to 562 s each on 16 vCPUs (AMD EPYC)."]}